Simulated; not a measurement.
{"formula": "Ta3C2", "space_group": "R-3c", "property": "orbital make-up of the electronic states", "method": {"name": "r²SCAN, with Löwdin's projections of the states", "program": "our DFT code", "known_error": "In our tests on 61 crystals, our DFT code and VASP agreed within 0.05 eV on a centre and 1 point on a share nine times in ten, but another choice of orbitals often changes a share by 10 to 60% of itself, and typically moves a centre by 0.1 eV, or by 0.3 for an early metal's d and 0.7 for a metal's p."}, "notes": ["Our DFT code projects the states on free atoms' orbitals, made orthogonal by Löwdin's method, and our own script averages over energy, so counts and shares are approximate.", "A shell's centre is the mean energy of the middle 80% of its filled states, over all its element's atoms, and its marks are the means around their 10% and 90% points. Its count includes its share of the bonds, so a formally empty shell has one too.", "Energies are from the Fermi level, and states are counted down to −17 eV. A shell may have gaps between its marks, so its centre is a mean and needn't be a level. Weight in a distant band can pull a mark far out, and the centre too.", "Densities of states are of both spins, and are converged to about 5%, except beside narrow peaks and in dips. Those at the Fermi level are averaged over about 0.1 eV, so beside a steep edge they take in its tail.", "The rest of the states lies in shells that aren't named, such as most elements' outer s, or in no orbital, as between the atoms. Most metals' empty p shells aren't projected on, so their neighbours' counts and shares take in part of that weight.", "These states are calculated without spin–orbit coupling, which would split Ta 5d."], "caution": "The crystal's structure or ground state is in some doubt; see the notes after the results.", "values": {"filled_shells": {"Ta 5d": {"electrons_per_atom": 3.8, "centre_eV": -3.61, "lower_mark_eV": null, "upper_mark_eV": -1.0}, "C 2p": {"electrons_per_atom": 3.3, "centre_eV": -4.86, "lower_mark_eV": -6.9, "upper_mark_eV": -2.5}}, "states_at_the_fermi_level_per_eV_per_atom": 0.5, "mean_states_per_eV_per_atom_in_ranges_from_the_fermi_level": {"−1.5 to 0 eV": 0.36, "−0.3 to 0 eV": 0.37, "0 to 0.3 eV": 0.47, "0 to 1.5 eV": 0.4}, "shares_at_the_fermi_level_percent": {"Ta 5d": 80, "C 2p": 14, "the rest": 6}, "states_at_the_fermi_level_per_eV_per_atom_of_its_element": {"Ta 5d": 0.66, "C 2p": 0.17}}, "structure": {"cell": {"a": 5.448, "c": 14.924}, "sites": [["Ta", "18e", 0.3261, 0, 0.25], ["C", "12c", 0, 0, 0.1598]], "relaxed_in": "r²SCAN", "starting_structure": "a calculated one from the Alexandria database"}, "ground_state": {"method": "r²SCAN", "program": "our DFT code", "energy_above_hull_meV_per_atom": 61, "magnetic_order": "none"}, "notes_on_the_results": {"notes": ["Part of Ta 5d lies far down, among the s bands, which pull its lower mark down to −9.0 eV, so that isn't given as a value.", "Within 1.5 eV of the Fermi level the density of states, per eV and atom and averaged over about 0.1 eV, is highest (0.65) at −1.35 eV. It stays above half of that from −2.83 to −0.93 eV, which reaches beyond those 1.5 eV. Within 1.5 eV of the Fermi level it is lowest (0.15) at −0.65 eV.", "The remaining notes are on the crystal's structure and ground state.", "Another structure of this formula, one from Alexandria in space group R-3m, lies 57 meV per atom below the crystal."]}, "run_times": {"this_property": ["Our DFT code, r²SCAN single point with density of states (10 atoms, 8×8×8 k-mesh, 15×15×15 k-mesh for the density of states): 25 s on 16 vCPUs (AMD EPYC)."]}}